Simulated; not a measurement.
{"material": "amorphous Si₅₇Ba₃₃Al₁₀ oxynitride with 16% N", "nominal_atomic_percent": {"Al": 4.0, "Ba": 13.2, "N": 9.6, "O": 50.4, "Si": 22.8}, "how_its_cells_were_made": "The learned potential PET-MAD-S 1.6 cooled 6 melts of about 102 atoms (starting temperature 3800 to 4300 K) at 84 to 94 K/ps, with its pressure corrected to DFT's, to 45% of their starting temperature, and then to 300 K in a few ps. VASP, in r²SCAN+rVV10 without spin, then relaxed each glass's atoms and volume at 0 K. Springs kept the hot anions from pairing. So fast a quench leaves more disorder than a real glass has, and the composition may really crystallise or unmix.", "cell": "Number 1 of 6. One cell's values scatter about the glass's.", "atoms_in_the_cell": {"Al": 4, "Ba": 13, "N": 10, "O": 50, "Si": 23}, "structure": {"method": "A learned potential's quench, last relaxed in r²SCAN+rVV10 by our DFT code.", "cubic_cell_side_angstrom": 11.671, "positions_angstrom": {"Al": [[1.1, 9.35, 1.25], [9.5, 0.32, 9.63], [1.6, 3.5, 9.25], [8.37, 0.69, 2.41]], "Ba": [[8.45, 8.46, 1.17], [9.99, 4.08, 5.9], [3.35, 6.66, 7.34], [4.38, 6.78, 2.65], [3.93, 9.01, 10.81], [2.56, 1.79, 6.02], [0.5, 1.49, 0.88], [5.04, 2.64, 2.41], [7.03, 6.88, 6.95], [9.33, 3.84, 9.77], [0.71, 9.59, 7.88], [6.05, 10.09, 4.42], [4.91, 3.75, 9.66]], "N": [[1.23, 6.98, 9.02], [10.02, 8.78, 10.51], [8.02, 2.29, 1.61], [5.87, 10.76, 8.53], [11.22, 11.29, 10.05], [6.14, 4.93, 3.91], [10.21, 3.84, 0.74], [1.09, 8.89, 11.08], [11.22, 6.31, 11.1], [6.03, 2.06, 7.85]], "O": [[10.45, 7.74, 5.96], [4.62, 11.46, 6.63], [0.1, 4.37, 8.83], [10.09, 0.59, 2.78], [6.1, 7.61, 11.58], [11.3, 10.3, 0.91], [0.18, 6.35, 4.27], [10.34, 1.53, 8.63], [7.26, 0.15, 6.38], [8.5, 10.81, 8.9], [10.66, 6.22, 1.97], [2.74, 3.54, 7.98], [9.83, 3.09, 3.44], [8.39, 6.6, 10.56], [6.2, 1.09, 0.08], [8.31, 4.98, 2.36], [3.35, 9.53, 8.33], [0.89, 8.06, 2.37], [1.05, 4.73, 1.12], [9.59, 1.29, 5.32], [3.75, 4.77, 1.22], [6.98, 7.3, 2.9], [5.94, 6.18, 9.28], [7.95, 4.2, 7.57], [3.96, 5.93, 5.07], [6.89, 10.26, 10.97], [10.19, 6.49, 8.68], [4.16, 3.25, 4.67], [0.35, 1.85, 4.33], [4.93, 10.67, 0.94], [0.25, 5.79, 6.77], [7.47, 0.64, 3.9], [7.52, 11.01, 1.63], [7.44, 2.69, 5.58], [1.03, 0.43, 7.78], [8.63, 6.25, 4.67], [4.24, 11.58, 3.3], [2.35, 6.63, 11.56], [10.09, 8.18, 3.44], [8.68, 1.27, 10.84], [0.95, 2.01, 9.94], [5.6, 4.46, 6.57], [7.13, 8.44, 9.2], [1.48, 8.03, 6.0], [3.02, 0.99, 1.19], [5.17, 8.79, 6.59], [8.11, 8.78, 5.29], [2.62, 10.05, 1.65], [2.45, 4.15, 10.65], [7.08, 3.44, 10.97]], "Si": [[4.64, 10.0, 7.52], [0.27, 7.06, 5.73], [11.17, 5.21, 0.78], [7.96, 1.18, 5.33], [3.61, 11.34, 1.86], [6.81, 7.13, 10.24], [9.1, 3.59, 1.99], [10.52, 1.63, 3.95], [11.25, 9.84, 10.97], [5.99, 0.45, 7.44], [11.36, 7.22, 2.98], [1.04, 7.22, 10.68], [0.17, 0.91, 9.02], [7.53, 2.09, 11.66], [2.45, 5.02, 0.33], [6.38, 11.21, 0.49], [7.18, 10.08, 9.36], [6.74, 3.3, 6.96], [4.92, 4.62, 5.02], [9.25, 7.82, 4.82], [7.44, 5.83, 3.45], [0.09, 5.93, 8.42], [9.94, 7.16, 10.22]]}}, "density": {"method": "The volume that VASP's r²SCAN+rVV10 gave after the learned potential's quench.", "known_error": "It was 4% from the measured density (root mean square) in 45 oxide glasses and dense films.", "g_per_cm3": 3.63}, "thermal_conductivity": {"method": "Calculated by the harmonic theory of Allen and Feldman, in r²SCAN+rVV10 without spin, by our plane-wave PAW DFT code. That relaxed the cell's atoms again at its volume, to 0.003 eV/Å, and found its force constants by perturbation theory, at 500 eV and Γ. They were interpolated to 4×4×4 wavevectors, with the long-ranged forces of the Born charges. A mode's diffusivity sums its couplings to the others by the heat flux, and we gave that sum's delta function a Gaussian's standard deviation of 1.3 meV, which is four spacings of the lower half of the modes. The modes have Bose–Einstein statistics, and the structure is frozen at every temperature. Anharmonicity, the long free paths of sound waves, any electrons' heat and a film's interfaces are left out.", "known_error": "It usually reads low, and it failed its check on films. For about 55 bulk oxide glasses at room temperature, it gave a median 0.8 of the measured value, and 0.65 to 1.1 for eight in ten. About a quarter of those were measured as diffusivities, which we multiplied by our own heat capacities. For 19 oxide and nitride films the median was 0.8 too, but that range was 0.5 to 1.6, and it predicted the changes between one laboratory's films no better than assuming none. In–Zn and In–Ga–Zn oxides read 0.45 to 0.75, and no oxide of Hf or Zr could be checked. Other temperatures are nearly unchecked, and the cold values can be much lower still, as Si₃N₄'s was at 100 K.", "cautions": ["Some of these results are doubtful; see the notes after them."], "at_300_k_w_per_m_k": 0.512, "along_x_y_and_z_at_300_k_w_per_m_k": [0.44, 0.522, 0.575], "by_temperature_w_per_m_k": {"100 K": 0.293, "150 K": 0.378, "200 K": 0.437, "250 K": 0.48, "300 K": 0.512, "400 K": 0.556, "500 K": 0.583, "600 K": 0.601}, "notes_on_the_results": {"cautions": ["In this cell, some interpolated modes away from Γ are imaginary, and are left out."]}}, "dielectric_response": {"method": "Perturbation theory in r²SCAN+rVV10 by our DFT code, on a shifted 2×2×2 mesh, with the ions' part from the harmonic modes at Γ. One soft mode can dominate that part in a cell.", "known_error": "These weren't themselves checked against measurements. In 356 oxide cells both constants were a median 2% above those of a method in VASP, whose static constant erred by about 25% against measured oxides. That one was 1.6 to 1.8 times too high for five of nine films with much La or Zr, and only 0.4 to 0.6 of the four highest measured constants, those of Nb₂O₅, SrTa₂O₆, LaLuO₃ and a bismuth borate.", "electronic_dielectric_constant": 2.78, "static_dielectric_constant": 8.78, "mean_born_charges_e": {"Al": 2.53, "Ba": 2.62, "N": -2.17, "O": -1.82, "Si": 2.99}}, "run_times": ["r²SCAN+rVV10 relaxation, perturbation theory with a field and Allen–Feldman sums in our DFT code (100 atoms): 654 s on 16 vCPUs (AMD EPYC)."]}